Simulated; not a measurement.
{"formula": "GeV4Se4S4", "space_group": "F-43m", "property": "electric field gradients and quadrupole couplings", "method": {"name": "r²SCAN", "program": "dft", "known_error": "In our tests on 74 crystals, none a known magnet or with a U, 83 quadrupole couplings lay typically 10% from the measured ones, but small ones can be far off, and in four salts with nearly degenerate d orbitals Fe's Mössbauer splittings were mostly 1.6 to 3 times too large."}, "notes": ["The gradients are for atoms at rest. Vzz is the tensor's principal value of largest size. A coupling is the size of eQVzz/h, for the isotope's tabulated quadrupole moment Q (Stone, IAEA, INDC(NDS)-0833, 2021).", "The gradients are those of the magnetic state, whose order, uneven filling of the orbitals or slight distortion can give a site a gradient or an asymmetry that the structure's symmetry forbids. Where it makes a site's atoms differ, the largest is given. An NQR line leaves out the hyperfine field of that order, which would split it.", "The remaining notes are on the crystal's structure and ground state.", "Without a U, r²SCAN can turn an insulating sulfide or selenide with moments into a metal, as r²SCAN did GaV₄S₈ in our tests, though most such metals had no gap in HSE06 either.", "r²SCAN can give a metal moments that are too large, or that the real one lacks, and can choose the wrong order."], "caution": "Some of these results are doubtful; see the notes after them.", "values": {"sites": {"Ge": {"Vzz_1e21_V_per_m2": -0.17, "asymmetry": 0.0, "isotope": "73Ge", "quadrupole_coupling_size_MHz": 0.815, "highest_NQR_line_MHz": 0.136}, "V": {"Vzz_1e21_V_per_m2": 2.73, "asymmetry": 0.49, "Vzz_axis": "at 51° to its shortest bond (to Se)", "isotope": "51V", "quadrupole_coupling_size_MHz": 3.44, "highest_NQR_line_MHz": 0.718}, "Se": {"Vzz_1e21_V_per_m2": -6.04, "asymmetry": 0.98}, "S": {"Vzz_1e21_V_per_m2": 12.5, "asymmetry": 0.03, "isotope": "33S", "quadrupole_coupling_size_MHz": 21.0, "highest_NQR_line_MHz": 10.5}}}, "structure": {"cell": {"a": 10.05}, "sites": [["Ge", "4a", 0, 0, 0], ["V", "16e", 0.3866, 0.3866, 0.3866], ["Se", "16e", 0.6295, 0.6295, 0.6295], ["S", "16e", 0.1368, 0.1368, 0.1368]], "relaxed_in": "r²SCAN", "starting_structure": "a calculated one from the Open Quantum Materials Database"}, "ground_state": {"method": "r²SCAN", "program": "dft", "energy_above_hull_meV_per_atom": 74, "magnetic_order": "ferromagnetic"}, "notes_on_the_results": {"notes": ["By Löwdin's projections, V's d orbitals hold 3.73 electrons, and dxy + dx²−y² − (dxz + dyz)/2 − dz² is +0.18, with z along the axis of Vzz. These counts move charge from anions to cations, so they compare only between sites with like neighbours, and to about 0.03 electron. A positive imbalance makes Vzz more positive, but uneven p orbitals, which aren't counted, often outweigh it.", "At Ge, Se and S, a coarser mesh of k-points may change the gradient by up to a quarter, or by 0.04 × 10²¹ V/m² where it is small.", "Where the asymmetry is near 1, Vzz's sign and axis say little.", "The remaining notes are on the crystal's structure and ground state.", "A distortion to a lower symmetry strains the crystal by up to 0.8% and shifts atoms by up to 0.06 Å, which is averaged out in the structure that is given."]}, "run_times": {"this_property": ["r²SCAN single point with electric field gradients, 2 runs (13 atoms, spin-polarised): 25 s (7×7×7 k-mesh) and 44 s (9×9×9 k-mesh) on 16 vCPUs (AMD EPYC).", "r²SCAN single point (13 atoms, 7×7×7 k-mesh, spin-polarised): 32 s on 16 vCPUs (AMD EPYC).", "Together these used 27 vCPU-minutes."]}}